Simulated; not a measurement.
{"guest": "Ti", "face": "W(100)", "about": "Ti in place of W, from the face inwards. That bears on whether it gathers at the face of a growing film of W, or is buried in it.", "method": "Plane-wave PAW DFT in VASP 6.6.1, with its usual datasets at 450 eV. rev-vdW-DF2 made the structures, from the proposals of the learned potential PET-MAD. RPBE, BEEF-vdW and r²SCAN+rVV10 are single points on those, with all lengths scaled to each one's own lattice. The face is an ideal one, in a small cell with no other defect, and energies are electronic unless they say otherwise. The slab is W56, 9.4 Å thick with its lowest 16 atoms held, in a cell of 0.81 nm² by 23 Å. Its k-mesh is 3×3 for structures and 4×4 shifted for energies, which are extrapolated from a Gaussian smearing of 0.2 eV, and have a dipole correction. The slab's runs have no spin, and each state was tested for a magnet from one start in rev-vdW-DF2. Against rev-vdW-DF2's, lengths are +0.8% in RPBE, +0.5% in BEEF-vdW, -0.1% in r²SCAN+rVV10. The guest is counted from solid Ti, and the atom that it replaces from solid W.", "search": "One W atom was replaced in each of 4 of its planes. At each site, PET-MAD relaxed 32 starts up to 1.5 Å off the site, and DFT the lowest one or two that stayed within 2.4 Å of it and left the other atoms on theirs. Any structure in which whole planes of the film had slid was set aside, even if lower, since these values are for the unfaulted film. The guest may be lower between the atoms, on top of the face, or where a neighbour has filled the site, none of which is sought here, and nor is any barrier.", "known_errors": ["Our check against measurements, mostly quoted ones, had only lone atoms in pure metals, with no halogen and only two on a lattice site. It added the interstitials' zero-point energies. For the deepest H's energy against the enthalpy of solution in the bulk, in 14 cases (H), rev-vdW-DF2 was off by a mean 0.11 eV (24% of their mean size), and by 21% in the changes between them, which met our mark. The first figure is 42% in RPBE, 52% in BEEF-vdW and 23% in r²SCAN+rVV10. For the face's state against the deepest, beside the enthalpy of segregation, in 15 cases (C, S, Si and H), rev-vdW-DF2 was off by a mean 0.29 eV (23% of their mean size), and by 56% in the changes between them, which missed our mark. The first figure is 25% in RPBE, 25% in BEEF-vdW and 30% in r²SCAN+rVV10. Those on a lattice site were off by 0.70 eV (50%) and 0.75 eV (79%), against measurements that we had marked beforehand as weak.", "In random samples, the differences between a case's states and tops moved by a mean 0.01 eV (1% of their mean size) and at most 0.10 eV, in 174 cases, with two more k-points each way in rev-vdW-DF2. Lone atoms' formation energies then moved by a mean 0.01 eV (1% of their mean size) and at most 0.14 eV, in 171 cases. The Bader charges' grid wasn't tested.", "Our DFT code, a second code with its own datasets, differed on the energies between states and tops by a mean 0.02 eV (1% of their mean size) and at most 0.14 eV, in 122 cases, and in r²SCAN+rVV10 by a mean 0.02 eV (1% of their mean size) and at most 0.15 eV, in 122 cases. It didn't repeat the formation energies.", "On lattice sites, a larger slab moved those differences in rev-vdW-DF2 by a mean 0.11 eV (13% of their mean size) and at most 0.53 eV, in 18 cases, and the formation energies by a mean 0.09 eV (5% of their mean size) and at most 0.59 eV, in 20 cases.", "Between the atoms, a larger slab moved those differences in rev-vdW-DF2 by a mean 0.08 eV (4% of their mean size) and at most 0.37 eV, in 9 cases, and the formation energies by a mean 0.05 eV (4% of their mean size) and at most 0.20 eV, in 9 cases.", "With three times the starts, on the same potential, 1 of 119 states and 1 of 15 tops were new or over 0.05 eV lower."], "sites": [{"site_under_the_outermost_atoms_Å": 0.0, "the_guest_lies": "in the site", "formation_energy_eV": {"rev-vdW-DF2": -1.37, "RPBE": -1.3, "BEEF-vdW": -1.33, "r²SCAN+rVV10": -1.42, "range": "0.12 eV, 9% of their mean size", "signs": "agree"}, "energy_over_that_at_4.6_Å_eV": {"rev-vdW-DF2": -0.9, "RPBE": -0.88, "BEEF-vdW": -0.9, "r²SCAN+rVV10": -0.98, "range": "0.10 eV, 11% of their mean size", "signs": "agree"}, "in_rev-vdW-DF2": {"move_off_the_site_Å": 0.16, "height_over_the_clean_face's_outermost_atoms_Å": 0.11, "nearest_neighbours_Å": {"W": [2.64, 2.75, 2.75, 2.83, 2.98, 2.98, 3.17]}, "bader_charge_e": 0.97, "largest_move_of_a_film_atom_Å": 0.09, "it_and_its_neighbours_Å": "Ti 0.00 0.00 0.11; W -2.13 0.00 -1.45; W 0.16 2.24 -1.47; W 0.16 -2.24 -1.47; W 2.34 0.00 -1.49; W -1.93 2.26 -0.04; W -1.93 -2.26 -0.04; W 0.12 0.00 -3.06"}}, {"site_under_the_outermost_atoms_Å": 1.5, "the_guest_lies": "in the site", "formation_energy_eV": {"rev-vdW-DF2": -0.49, "RPBE": -0.41, "BEEF-vdW": -0.44, "r²SCAN+rVV10": -0.45, "range": "0.08 eV, 18% of their mean size", "signs": "agree"}, "energy_over_that_at_4.6_Å_eV": {"rev-vdW-DF2": -0.02, "RPBE": 0.0, "BEEF-vdW": -0.02, "r²SCAN+rVV10": 0.0, "range": "0.02 eV, of values near zero", "signs": "too near zero to tell"}, "in_rev-vdW-DF2": {"move_off_the_site_Å": 0.03, "height_over_the_clean_face's_outermost_atoms_Å": -1.51, "nearest_neighbours_Å": {"W": [2.49, 2.72, 2.72, 2.72, 2.75, 2.75, 2.77, 2.91, 3.11, 3.11, 3.14, 3.22, 3.22]}, "bader_charge_e": 1.04, "largest_move_of_a_film_atom_Å": 0.04, "it_and_its_neighbours_Å": "Ti 0.00 0.00 -1.51; W 2.00 0.00 -0.02; W -2.22 0.00 -3.07; W 0.29 -2.25 -0.01; W 0.29 2.25 -0.01; W 0.05 2.25 -3.08; W 0.05 -2.25 -3.08; W 2.27 0.00 -3.09; W -2.49 0.00 0.01; W -2.16 -2.24 -1.47; W -2.16 2.24 -1.47; W 0.04 0.00 -4.64; W 2.31 2.23 -1.49; W 2.31 -2.23 -1.49"}}, {"site_under_the_outermost_atoms_Å": 3.1, "the_guest_lies": "in the site", "formation_energy_eV": {"rev-vdW-DF2": -0.76, "RPBE": -0.7, "BEEF-vdW": -0.71, "r²SCAN+rVV10": -0.75, "range": "0.06 eV, 8% of their mean size", "signs": "agree"}, "energy_over_that_at_4.6_Å_eV": {"rev-vdW-DF2": -0.29, "RPBE": -0.28, "BEEF-vdW": -0.28, "r²SCAN+rVV10": -0.31, "range": "0.03 eV, 10% of their mean size", "signs": "agree"}, "in_rev-vdW-DF2": {"move_off_the_site_Å": 0.01, "height_over_the_clean_face's_outermost_atoms_Å": -3.07, "nearest_neighbours_Å": {"W": [2.73, 2.74, 2.75, 2.75, 2.75, 2.75, 2.76, 2.78, 3.06, 3.14, 3.14, 3.15, 3.19, 3.19]}, "bader_charge_e": 1.12, "largest_move_of_a_film_atom_Å": 0.02, "it_and_its_neighbours_Å": "Ti 0.00 0.00 -3.07; W -2.22 0.00 -1.48; W 2.23 0.00 -4.65; W -0.02 -2.25 -4.65; W -0.02 2.25 -4.65; W -0.05 -2.25 -1.48; W -0.05 2.25 -1.48; W -2.27 0.00 -4.65; W 2.27 0.00 -1.47; W 0.22 0.00 -0.02; W 2.20 -2.23 -3.08; W 2.20 2.23 -3.08; W -0.02 0.00 -6.22; W -2.27 -2.24 -3.08; W -2.27 2.24 -3.08"}}, {"site_under_the_outermost_atoms_Å": 4.6, "the_guest_lies": "in the site", "formation_energy_eV": {"rev-vdW-DF2": -0.47, "RPBE": -0.41, "BEEF-vdW": -0.43, "r²SCAN+rVV10": -0.45, "range": "0.06 eV, 14% of their mean size", "signs": "agree"}, "in_rev-vdW-DF2": {"move_off_the_site_Å": 0.0, "height_over_the_clean_face's_outermost_atoms_Å": -4.64, "nearest_neighbours_Å": {"W": [2.72, 2.74, 2.74, 2.75, 2.75, 2.75, 2.75, 2.75, 3.16, 3.16, 3.16, 3.16, 3.17, 3.17]}, "bader_charge_e": 1.1, "largest_move_of_a_film_atom_Å": 0.02, "it_and_its_neighbours_Å": "Ti 0.00 0.00 -4.64; W 2.23 0.00 -3.08; W 0.01 2.25 -3.08; W 0.01 -2.25 -3.08; W 2.24 0.00 -6.23; W -2.25 0.00 -6.23; W 0.00 -2.25 -6.23; W 0.00 2.25 -6.23; W -2.27 0.00 -3.08; W -0.04 0.00 -1.49; W 0.00 0.00 -7.81; W -2.24 -2.24 -4.65; W -2.24 2.24 -4.65; W 2.24 -2.24 -4.65; W 2.24 2.24 -4.65"}}], "run_times": ["rev-vdW-DF2 single points on a crystal at several volumes in VASP, 2 runs (1 to 2 atoms): 403 to 539 s each on 16 vCPUs (AMD EPYC).", "RPBE single points on a crystal at several volumes in VASP, 2 runs (1 to 2 atoms): 21 to 63 s each on 16 vCPUs (AMD EPYC).", "BEEF-vdW single points on a crystal at several volumes in VASP, 2 runs (1 to 2 atoms): 228 to 542 s each on 16 vCPUs (AMD EPYC, Intel Xeon).", "r²SCAN+rVV10 single points on a crystal at several volumes in VASP, 2 runs (1 to 2 atoms): 94 to 160 s each on 16 vCPUs (AMD EPYC).", "a search with the learned potential PET-MAD, 5 runs (56 atoms): 39 to 100 s each on 16 vCPUs (AMD EPYC, Intel Xeon).", "rev-vdW-DF2 relaxation of a slab in VASP, with the learned potential PET-MAD choosing the steps, 7 runs (56 atoms): 1,185 to 2,569 s each on 16 vCPUs (AMD EPYC, Intel Xeon).", "rev-vdW-DF2 single point on a slab in VASP, with Bader's charges by critic2, 5 runs (56 atoms): 602 to 1,001 s each on 16 vCPUs (AMD EPYC, Intel Xeon).", "RPBE, BEEF-vdW and r²SCAN+rVV10 single points on a slab in VASP, 5 runs (56 atoms): 3,137 to 5,602 s each on 16 vCPUs (AMD EPYC, Intel Xeon).", "rev-vdW-DF2 test for spin in VASP, 4 runs (56 atoms): 2,386 to 3,229 s each on 16 vCPUs (AMD EPYC, Intel Xeon).", "rev-vdW-DF2 test for spin in VASP (56 atoms): 2,533 s on 32 vCPUs (AMD EPYC)."]}